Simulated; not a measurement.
{"material": "amorphous C₇₀Si₂₀H₁₀ at 2.656 g/cm³", "family": "covalent amorphous films", "design": {"base": "C", "second": "H", "second_percent": 10, "third": "Si", "third_percent": 20, "fourth": null, "fourth_percent": 0, "packing": 95}, "nominal_atomic_percent": {"C": 70.0, "H": 10.0, "Si": 20.0}, "method": "One cell of this glass, which learned potentials quenched from the melt and DFT then relaxed. One cell's values scatter about the glass's. Springs hindered gas molecules from forming while it was hot, and where there is Si they also hinder any O from bonding to C or H. The density is an input. So fast a quench leaves far more dangling bonds than a real film has, and the composition may really crystallise or unmix. VASP then calculated the cells in r²SCAN+rVV10 at one k-point, without spin. A cell counts as relaxed if no force is over 0.15 eV/Å. A learned potential proposes how the ions follow a strain or a field, and directions in which it slides are pinned. That can leave one cell's modulus a fifth too high. The moduli are Voigt's averages, an upper bound. Neighbours are counted within 0.4 Å of the sum of their covalent radii but not across four-membered rings, and their means are over the atoms other than hydrogen. The mean bond length averages each kind of bond's median, and leaves out bonds to hydrogen. The formation energy is from the elements' crystals and molecules, whose runs had their own cutoff and k-meshes, with no correction. The electrons' responses are plain r²SCAN's. The spectrum is of independent electrons on a finer mesh, with the empty bands raised by HSE06's shift. The index is at 633 nm, from ε∞ in a finite field, with that spectrum's dispersion. A defect's absorption can pull a cell's index below √ε∞.", "check_against_measurements": {"summary": "Against measurements on deposited films, at their measured densities, this method's mean error, and its root-mean-square error in a change, were: Young's modulus 15% high and 31% (9 cases, and 4 with no value); index 31% high and 76% (10 cases, and 7 with no value); dielectric constant κ 4% low and 23% (13 cases, and 1 with no value). Over amorphous materials of all sorts, they were 1% high and 2% for 50 bond lengths, and 1% high and 13% for 53 coordination numbers. The index did no better than predicting no change. No formation energy or thermal conductivity was compared.", "properties": {"Young's modulus": {"bar": "missed, with an error in a change of 31%, against a bar of 22% and 143% for predicting no change", "least_change_taken_as_resolved": "37%"}, "dielectric constant κ": {"bar": "missed, with an error in a change of 23%, against a bar of 15% and 40% for predicting no change", "least_change_taken_as_resolved": "27%"}, "mean bond length": {"bar": "missed, with an error in a change of 2.7% among films, against a bar of 2% and 22% for predicting no change", "least_change_taken_as_resolved": "4%"}, "mean coordination number": {"bar": "missed, with an error in a change of 13% (15% among films), against a bar of 10% and 69% for predicting no change", "least_change_taken_as_resolved": "17%"}}, "failed": {"refractive index": "an error in a change of 76%, against a bar of 3.5% and 18% for predicting no change"}}, "atoms_in_the_cell": {"C": 78, "H": 12, "Si": 22}, "density_g_per_cm3": 2.656, "youngs_modulus_gpa": 288.039, "mean_coordination": 3.63, "mean_bond_length_angstrom": 1.701, "formation_energy_ev_per_atom": 0.459, "pressure_gpa": 5.886, "bulk_modulus_gpa": 178.783, "shear_modulus_gpa": 116.948, "hse06_gap_between_levels_at_gamma_ev": 0.585, "failures": ["It gave no response to a field. Its ε∞ was very uneven or far too large, as a level in the gap can make it, and is left out."], "structure_from_the_learned_potential": {"cubic_cell_side_angstrom": 9.931, "positions_angstrom": {"C": [[3.65, 7.479, 6.395], [0.145, 2.286, 1.905], [2.181, 4.191, 0.599], [9.189, 0.254, 0.608], [6.112, 7.356, 7.188], [5.334, 9.656, 0.763], [0.352, 3.579, 2.227], [7.51, 1.656, 6.621], [9.444, 1.298, 5.254], [3.024, 2.42, 8.805], [5.128, 9.532, 9.253], [5.306, 0.41, 8.148], [2.038, 1.953, 6.72], [7.646, 6.151, 8.631], [2.086, 6.698, 9.856], [8.587, 3.956, 7.944], [7.951, 4.648, 8.983], [2.606, 5.243, 9.588], [7.532, 8.264, 5.385], [0.591, 2.695, 8.766], [0.67, 7.417, 4.91], [1.323, 5.307, 6.852], [3.803, 7.595, 4.792], [1.846, 2.238, 8.157], [6.368, 2.432, 6.996], [7.107, 4.459, 5.618], [8.111, 3.757, 3.385], [4.088, 2.444, 7.823], [5.169, 7.196, 2.554], [0.358, 4.627, 5.778], [8.429, 7.981, 0.596], [7.651, 5.81, 1.077], [9.606, 5.72, 2.8], [8.245, 6.403, 2.441], [4.02, 4.515, 9.553], [0.739, 5.796, 1.715], [4.723, 6.606, 3.953], [2.409, 8.249, 7.069], [3.222, 3.207, 0.107], [7.314, 7.513, 6.536], [4.56, 0.341, 5.732], [4.595, 8.185, 8.785], [4.95, 9.675, 6.925], [8.448, 7.874, 2.005], [5.602, 4.255, 3.864], [9.199, 8.958, 8.326], [9.546, 7.567, 7.828], [8.962, 0.276, 2.018], [9.831, 0.025, 6.07], [8.728, 9.04, 2.849], [7.107, 1.561, 4.089], [7.331, 6.158, 3.678], [8.887, 9.082, 9.766], [6.177, 3.721, 6.524], [8.24, 6.684, 0.001], [7.036, 4.658, 4.075], [8.02, 2.365, 3.221], [5.403, 7.108, 9.391], [4.565, 5.138, 3.915], [8.493, 1.374, 7.744], [6.319, 0.39, 1.429], [5.48, 1.895, 8.102], [1.277, 4.419, 1.581], [7.946, 1.498, 5.359], [6.265, 6.674, 8.413], [8.354, 6.711, 7.332], [4.872, 4.709, 0.849], [9.359, 2.684, 7.791], [3.474, 2.216, 6.563], [4.858, 8.149, 7.199], [6.465, 8.456, 4.355], [9.283, 4.3, 2.886], [9.227, 0.087, 7.442], [4.17, 1.735, 5.41], [1.856, 6.808, 1.46], [8.989, 1.661, 2.48], [7.835, 4.477, 0.422], [6.148, 7.119, 3.716]], "H": [[6.969, 1.065, 0.876], [2.742, 6.391, 1.955], [2.298, 1.154, 3.244], [4.219, 4.584, 1.71], [0.006, 5.822, 0.882], [7.947, 6.502, 4.505], [7.87, 3.523, 0.918], [5.568, 3.871, 0.922], [5.827, 2.268, 9.076], [3.731, 2.65, 0.892], [7.953, 1.275, 8.686], [9.814, 1.167, 4.244]], "Si": [[6.93, 9.844, 3.149], [0.383, 2.747, 6.092], [8.58, 4.994, 6.477], [2.734, 8.235, 8.949], [4.727, 9.154, 4.352], [0.546, 1.527, 0.311], [1.828, 9.864, 6.139], [0.754, 5.695, 4.307], [5.413, 2.434, 4.115], [3.18, 5.49, 6.402], [5.736, 6.288, 1.058], [0.169, 6.536, 9.289], [2.85, 4.541, 4.242], [0.975, 7.189, 6.71], [4.659, 4.335, 7.67], [2.381, 0.174, 0.341], [1.051, 4.611, 8.588], [2.143, 8.406, 4.282], [9.208, 8.637, 4.79], [1.948, 8.613, 2.014], [3.202, 2.198, 3.766], [4.284, 8.814, 2.062]]}}, "structure_relaxed_by_dft": {"cubic_cell_side_angstrom": 9.931, "positions_angstrom": {"C": [[3.663, 7.486, 6.397], [0.116, 2.268, 1.88], [2.205, 4.161, 0.619], [9.144, 0.249, 0.603], [6.127, 7.366, 7.199], [5.313, 9.685, 0.762], [0.352, 3.552, 2.229], [7.497, 1.666, 6.607], [9.431, 1.281, 5.237], [3.022, 2.373, 8.818], [5.104, 9.539, 9.247], [5.306, 0.418, 8.149], [2.027, 1.928, 6.724], [7.664, 6.153, 8.63], [2.088, 6.685, 9.856], [8.606, 3.956, 7.932], [7.945, 4.626, 8.971], [2.615, 5.208, 9.589], [7.536, 8.289, 5.398], [0.587, 2.696, 8.753], [0.677, 7.429, 4.911], [1.34, 5.321, 6.841], [3.8, 7.598, 4.795], [1.84, 2.204, 8.163], [6.372, 2.456, 7.016], [7.104, 4.508, 5.668], [8.113, 3.759, 3.403], [4.074, 2.421, 7.812], [5.185, 7.185, 2.562], [0.379, 4.634, 5.767], [8.389, 7.976, 0.596], [7.679, 5.789, 1.079], [9.613, 5.708, 2.805], [8.262, 6.382, 2.445], [4.037, 4.464, 9.563], [0.758, 5.776, 1.72], [4.743, 6.616, 3.952], [2.418, 8.26, 7.079], [3.248, 3.176, 0.111], [7.33, 7.539, 6.549], [4.57, 0.347, 5.72], [4.6, 8.191, 8.786], [4.961, 9.685, 6.915], [8.449, 7.861, 2.007], [5.624, 4.271, 3.862], [9.163, 8.977, 8.33], [9.551, 7.597, 7.847], [8.918, 0.265, 2.028], [9.831, 0.04, 6.082], [8.748, 9.019, 2.839], [7.087, 1.572, 4.088], [7.348, 6.151, 3.687], [8.818, 9.092, 9.76], [6.176, 3.751, 6.585], [8.28, 6.667, 0.005], [7.055, 4.664, 4.096], [8.0, 2.369, 3.221], [5.417, 7.095, 9.402], [4.582, 5.15, 3.917], [8.471, 1.393, 7.732], [6.293, 0.452, 1.405], [5.479, 1.899, 8.113], [1.305, 4.39, 1.599], [7.931, 1.5, 5.347], [6.288, 6.679, 8.431], [8.38, 6.732, 7.333], [4.879, 4.677, 0.867], [9.363, 2.67, 7.759], [3.456, 2.179, 6.555], [4.868, 8.152, 7.197], [6.496, 8.454, 4.351], [9.295, 4.283, 2.896], [9.199, 0.101, 7.449], [4.136, 1.735, 5.37], [1.883, 6.782, 1.46], [8.953, 1.662, 2.477], [7.829, 4.451, 0.415], [6.17, 7.112, 3.722]], "H": [[6.94, 1.128, 0.844], [2.768, 6.344, 1.947], [2.116, 1.385, 3.112], [4.203, 4.577, 1.72], [0.036, 5.761, 0.888], [7.976, 6.513, 4.508], [7.839, 3.483, 0.899], [5.584, 3.842, 0.962], [5.792, 2.272, 9.102], [3.763, 2.61, 0.894], [7.927, 1.315, 8.678], [9.794, 1.14, 4.223]], "Si": [[6.888, 9.877, 3.124], [0.387, 2.747, 6.064], [8.612, 5.037, 6.489], [2.728, 8.23, 8.957], [4.76, 9.13, 4.369], [0.511, 1.506, 0.283], [1.828, 9.868, 6.158], [0.768, 5.713, 4.307], [5.398, 2.471, 4.12], [3.195, 5.51, 6.407], [5.739, 6.268, 1.066], [0.192, 6.518, 9.278], [2.867, 4.555, 4.223], [0.973, 7.214, 6.719], [4.654, 4.331, 7.688], [2.379, 0.211, 0.331], [1.049, 4.594, 8.578], [2.149, 8.407, 4.282], [9.207, 8.64, 4.808], [2.019, 8.598, 2.008], [3.171, 2.203, 3.761], [4.325, 8.788, 2.081]]}}, "run_times": ["melt and quenches on learned NEPs in LAMMPS, and an anneal on PET-MAD-S 1.6, 6 runs (104 to 112 atoms): 7,320 to 7,981 s each on 4 vCPUs (AMD EPYC).", "r²SCAN+rVV10 relaxation in VASP, 4 runs (104 to 112 atoms): 410 to 1,098 s each on 16 vCPUs (AMD EPYC).", "r²SCAN response to a field in VASP, 2 runs (104 to 112 atoms): 1,088 to 2,202 s each on 16 vCPUs (AMD EPYC).", "r²SCAN+rVV10 force constants in VASP, with no result: 397 s on 16 vCPUs (AMD EPYC).", "r²SCAN+rVV10 elastic constants in VASP, 4 runs (104 to 112 atoms): 612 to 746 s each on 16 vCPUs (AMD EPYC, Intel Xeon).", "HSE06 levels in VASP, 3 runs (104 to 112 atoms): 78 to 92 s each on 16 vCPUs (AMD EPYC).", "r²SCAN optical spectrum in VASP, 3 runs (104 to 112 atoms): 267 to 451 s each on 16 vCPUs (AMD EPYC, Intel Xeon).", "r²SCAN+rVV10 force constants in VASP (112 atoms): 709 s on 16 vCPUs (AMD EPYC).", "r²SCAN response to a field in VASP, with no result: 67 s on 16 vCPUs (AMD EPYC)."]}